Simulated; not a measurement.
{"formula": "Sc2ZrRh5Ge2", "space_group": "P4/mbm", "property": "Bader charges", "method": {"name": "r²SCAN, with Bader's analysis of the density", "program": "our DFT code", "known_error": "In our tests on over 100 crystals, our DFT code's and VASP's mean charges of an element differed by 0.01 e in the median, and by about 0.3 e at most, in perchlorates, where our DFT code's match a calculation with all the electrons."}, "notes": ["Sites are numbered by element in the order of the structure's list, and are given only where an element's atoms differ by 0.05 e or more.", "A Bader charge is not an oxidation state: in a salt it's usually smaller, and in an alloy it also counts how the atoms share the space.", "Our own script averages the atoms' charges, and gives any maximum of the density on a bond between two like atoms of a non-metal or metalloid to those atoms.", "Electrons between the atoms, as in an electride, count as an atom's unless the density has a maximum there."], "structure": {"cell": {"a": 9.483, "c": 3.618}, "sites": [["Sc", "4g", 0.1711, 0.6711, 0], ["Zr", "2a", 0, 0, 0], ["Rh", "2c", 0, 0.5, 0.5], ["Rh", "8j", 0.0699, 0.2086, 0.5], ["Ge", "4g", 0.3734, 0.8734, 0]], "relaxed_in": "r²SCAN", "starting_structure": "a calculated one from the Alexandria database"}, "values": {"mean_charges_e": {"Sc": 1.67, "Zr": 1.67, "Rh": -1.01, "Ge": 0.03}, "charges_of_unlike_sites_e": {"Rh1": -0.85, "Rh2": -1.05}, "mean_basin_volumes_Å3": {"Sc": 10.9, "Zr": 13.2, "Rh": 20.1, "Ge": 13.7}}, "ground_state": {"method": "r²SCAN", "program": "our DFT code", "energy_above_hull_meV_per_atom": 91, "magnetic_order": "none"}, "run_times": {"this_property": ["Our DFT code, r²SCAN single point with Bader charges (20 atoms, 288 k-points): 36 s on 16 vCPUs (Intel Xeon)."]}}